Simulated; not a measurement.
{"formula": "MnTiS4", "space_group": "C2/m", "property": "effective masses", "method": {"name": "r²SCAN+rVV10 without spin–orbit coupling or phonons, as the bare bands' conductivity masses, averaged over each edge's carriers at 300 K", "program": "The DFT code and BoltzTraP2 26.3.1", "known_error": "Our tests don't cover masses that fail their checks, or that are from a gap under 0.1 eV."}, "notes": ["Carrier masses, by BoltzTraP2 on the DFT code's bands in r²SCAN+rVV10 without spin–orbit coupling, whose gap is 0.08 eV. They are averaged over the carriers in all of a band edge's valleys at 300 K, with one relaxation time. The figures in these notes are only a guide, and aren't given as values.", "The remaining notes are on the crystal's structure and ground state.", "r²SCAN+rVV10 can choose the wrong magnetic order, or give one to a crystal that really has none."], "caution": "Some of these results are doubtful; see the notes after them.", "structure": {"cell": {"a": 12.813, "b": 3.376, "c": 5.802, "beta": 116.34}, "sites": [["Mn", "2a", 0, 0, 0], ["Ti", "2d", 0, 0.5, 0.5], ["S", "4i", 0.1212, 0, 0.4449], ["S", "4i", 0.3814, 0, 0.0397]], "relaxed_in": "r²SCAN+rVV10", "starting_structure": "a calculated one from the Open Quantum Materials Database"}, "values": {"electron_mass_mₑ": null, "hole_mass_mₑ": null}, "ground_state": {"method": "r²SCAN+rVV10", "program": "dft", "energy_above_hull_meV_per_atom": 27, "magnetic_order": "antiferromagnetic"}, "notes_on_the_results": {"notes": ["Electrons: 0.42 mₑ at 22° from [10−1], 0.60 along b and 1.67 at 22° from [101], with a harmonic mean of 0.64. Within the layers the mass runs from 0.47 mₑ along c to 0.60 along b, with a harmonic mean of 0.53. Their density-of-states mass, with all bands and valleys, is 1.09 mₑ. At the edge's own wavevector, the next band of its spin lies 0.54 eV higher. Among the states within 0.1 eV of the edge, that vertical distance falls to about 0.42 eV.", "Holes: 0.20 mₑ at 2° from c, 0.29 along b and 5.12 at 2° from the normal to the bc plane, with a harmonic mean of 0.34. Within the layers the mass runs from 0.20 mₑ along c to 0.29 along b, with a harmonic mean of 0.23. Their density-of-states mass, with all bands and valleys, is 0.67 mₑ. At the edge's own wavevector, the next band of its spin lies 0.05 eV lower. Among the states within 0.1 eV of the edge, that vertical distance falls to zero.", "The magnetic cell is twice as large as the crystal's primitive cell. That folds the bands, so the next band can be the same one, brought from another wavevector.", "With a gap under 0.1 eV the masses are unsure, since a slight error in the levels could close it, or change a light mass greatly.", "The remaining notes are on the crystal's structure and ground state.", "Calculated moments can open a gap as narrow as this crystal's in one that is really a metal, as r²SCAN's do in TaSe₂, though a real gap may also be wider."]}, "run_times": {"this_property": ["r²SCAN+rVV10 single point with band energies, 7 runs (12 atoms, 480 k-points, spin-polarised): from 14 s (bands at 74 k-points) to 71 s (bands at 320 k-points) on 16 vCPUs, summing to 3.5 min.", "BoltzTraP2, band interpolation and Boltzmann transport (12 atoms, 14 bands, 619 irreducible k-points): 32 s on 4 vCPUs (AMD EPYC).", "Together these used 58 vCPU-minutes."]}}